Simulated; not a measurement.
{"formula": "TlSe", "space_group": "I4/mcm", "property": "an insulator's gap by self-consistent GW, with excitons in the screening", "method": {"name": "QSGW with the vertex, starting from the crystal as relaxed in r²SCAN+rVV10", "program": "VASP 6.6.1; our DFT code", "as_run": ["QSGW with the vertex, by VASP on top of our DFT code's G₀W₀, on the structure that r²SCAN+rVV10 relaxed in our DFT code, without spin–orbit coupling or phonons. Starting from HSE06, the levels and orbitals are iterated in both G and the screening, first plainly and then with the attraction between electrons and holes in the screening."], "by_quantity": ["band gap, least direct gap: QSGW with the vertex"], "in_general": "Quasiparticle self-consistent GW, with a vertex that adds the attraction between electrons and holes to its screening, and so removes most of plain QSGW's excess. A like method missed measured gaps by 0.3 eV on average over 101 crystals (Großmann and colleagues, 2025). Spin–orbit coupling and phonons, which both narrow gaps, are left out. Our DFT code calculates the first step and VASP the further cycles. Our own scripts extrapolate the first step in plane waves and k-points, add the cycles' change, corrected for their coarse mesh, and interpolate onto denser bands."}, "notes": ["QSGW with the vertex, by VASP on top of our DFT code's G₀W₀, on the structure that r²SCAN+rVV10 relaxed in our DFT code, without spin–orbit coupling or phonons. Starting from HSE06, the levels and orbitals are iterated in both G and the screening, first plainly and then with the attraction between electrons and holes in the screening.", "The attraction between electrons and holes makes the electrons screen more strongly, and that is what narrows the gap.", "Spin–orbit coupling on Tl can narrow the gap by tenths of an eV or more where its p or d states form a band edge, above all a degenerate one."], "structure": {"cell": {"a": 8.023, "c": 7.027}, "sites": [["Tl", "4a", 0, 0, 0.25], ["Tl", "4b", 0, 0.5, 0.25], ["Se", "8h", 0.1802, 0.6802, 0]], "relaxed_in": "r²SCAN+rVV10", "starting_structure": "a measured one from the Crystallography Open Database"}, "values": {"band_gap_by_QSGW_with_the_vertex_in_eV": 0.76, "least_direct_gap_by_QSGW_with_the_vertex_in_eV": 1.46}, "notes_on_the_results": {"notes": ["Band gap by QSGW with the vertex: 0.76 eV, indirect, from the zone-boundary point k = (1, 0, 0) to a point near k = (0.5, 0.5, 0.26). The least direct gap is 1.46 eV, at a point near k = (0.01, 0, 0.87). Here k is in the reciprocal axes of the conventional cell.", "Between the two edge states HSE06 gives a gap of 0.46 eV, one step of GW from it gives 0.84, QSGW gives 0.96 and QSGW with the vertex gives 0.76."], "on_the_method": {"caveats": ["The vertex's step is from 4 k-points, with 38 filled bands and 65 empty ones. The numerical error is about ±0.13 eV, its largest part from the first step's extrapolations."], "uncertainty_of_the_calculation": {"band gap": "0.13 eV"}}}, "run_times": {"this_calculation": ["Our DFT code, G₀W₀@HSE06 quasiparticle energies with their ground state, 5 runs (8 atoms): from 4.0 min (4 k-points, 1,162 bands, 165 eV screening cutoff) to 52 min (4 k-points, 2,227 bands, 260 eV screening cutoff) on 16 vCPUs, summing to 84 min.", "Our DFT code, G₀W₀@HSE06 quasiparticle energies with their ground state (8 atoms, 4 k-points, 571 bands, 100 eV screening cutoff): 2.7 min on 4 vCPUs (AMD EPYC)."]}}